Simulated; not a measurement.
{"formula": "NaBaAgGeS4", "space_group": "I-4", "property": "refractive index and optical absorption", "method": {"name": "r²SCAN by independent particles, moved to HSE06's gap, without excitons, local fields, phonons or spin–orbit coupling", "program": "dft", "known_error": "In our tests on 54 crystals with direct gaps over 1.2 eV, it missed the refractive index measured below the gap by 3% on average, while Abbe numbers were about a quarter too high, and absorption near the edge was often only half the measured."}, "notes": ["The onsets share the error of HSE06's gap. In our tests on 80 compounds of Cu or Ag, HSE06 missed the measured gap by 0.35 eV on average, and was usually too narrow.", "Coordinates of k are in the reciprocal axes of the conventional cell.", "The remaining notes are on the crystal's structure and ground state.", "r²SCAN puts Cu's and Ag's filled d levels too high, so such a compound's gap is typically 0.6 to 1.1 eV too narrow, and can close."], "values": {"refractive_index_at_long_wavelengths": 2.22, "electronic_permittivity": 4.94, "refractive_index_at_589_nm": 2.33, "refractive_index_at_589_nm_by_polarisation": {"across c": 2.36, "along c": 2.27}, "birefringence_at_long_wavelengths": 0.075, "birefringence_at_589_nm": 0.089, "abbe_number": null, "onset_of_direct_absorption_at_1_per_μm_eV": 3.34, "onset_above_band_gap_eV": 0.62, "onset_of_direct_absorption_at_10_per_μm_eV": 3.64, "direct_absorption_at_589_nm_per_μm": 0, "efficiency_of_an_ideal_solar_cell_0.5_μm_thick_by_direct_absorption_percent": 2.6}, "structure": {"cell": {"a": 6.988, "c": 8.002}, "sites": [["Na", "2a", 0, 0, 0], ["Ag", "2b", 0, 0, 0.5], ["Ba", "2c", 0, 0.5, 0.25], ["Ge", "2d", 0, 0.5, 0.75], ["S", "8g", 0.1777, 0.3054, 0.5945]], "relaxed_in": "r²SCAN", "starting_structure": "a calculated one from the Open Quantum Materials Database"}, "ground_state": {"method": "r²SCAN", "program": "dft", "energy_above_hull_meV_per_atom": 3, "magnetic_order": "none"}, "notes_on_the_results": {"notes": ["Every transition is moved up by 0.71 eV, which makes the least direct gap 2.73 eV, as in HSE06. That is also its band gap, to within 0.02 eV.", "The transition across r²SCAN's least direct gap, at the zone-boundary point k = (0, 0, 1), is forbidden or nearly so: its Kane energy 2|p|²/m is under 0.01 eV. The first transition at that point whose mean Kane energy is 1 eV or more lies 2.15 eV higher.", "Direct absorption that is under 1 per μm, but can still matter in a thick piece, begins at the least direct gap of 2.73 eV.", "The polarisations' onsets lie close together: their spread, from where one reaches 1 per μm to where all do, is 0.05 eV.", "Up to 10 eV, the mean ε₂, smoothed by 0.1 eV, has peaks of 2.6 at 3.8 eV, 7.5 at 7.0 eV and 8.0 at 7.7 eV.", "The mean index rises by 0.0877 from 656 to 486 nm, for an Abbe number of 15.1, which doesn't count, since the crystal absorbs at or near those wavelengths.", "Sunlight (AM1.5G) offers 3.9 mA/cm² above the band gap of 2.71 eV, of which a film 500 nm thick on a mirror, with no reflection at its front, absorbs 1.2. With only the radiative loss of a perfect absorber with that gap, a film's efficiency would be 2.6%."]}, "run_times": {"this_property": ["HSE06 single point with band energies (8 atoms, 4×4×4 k-mesh, bands at 1 k-point): 9 s on 16 vCPUs (AMD EPYC).", "r²SCAN single point with independent-particle optics (8 atoms, 96 k-points, 48-point k-mesh for the optics, 80 bands, k·p interpolation between the k-points): 42 s on 4 vCPUs (Intel Xeon).", "r²SCAN single point with independent-particle optics (8 atoms, 96 k-points, 1 k-point for the optics, 20 empty bands): 17 s on 4 vCPUs (Intel Xeon).", "Together these used 6.3 vCPU-minutes."]}}